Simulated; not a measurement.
{"formula": "KGdTe4", "space_group": "P4/nbm", "property": "lattice thermal conductivity", "of": {"temperature_K": 600}, "method": {"name": "the phonons' Boltzmann equation with three-phonon, four-phonon and isotope scattering but none by spins, and wave-like tunnelling between branches, on forces from r²SCAN+rVV10", "program": "The DFT code, phono3py 4.13 and FourPhonon 1.3, with our own scripts for the force constants", "known_error": "In our test of r²SCAN near 300 K on 7 crystals with such strongly damped phonons, it was typically a factor of 1.4 from the measured value, and mostly too low. None of those was a metal or a magnet, or held hydrogen."}, "notes": ["The conductivity is a mean over directions, for the perfect lattice as it is at 0 K, whether or not that survives to this temperature.", "The force constants were fitted to the forces in 40 randomly displaced supercells, with Born charges found by perturbation theory with PBEsol, on the crystal as relaxed in that.", "The strongest bonds set the cubic forces' share, which says little of a loosely held atom.", "The carriers' medians are weighted by the heat that each mode carries, and that of the free path needn't be the product of the other two. These medians follow whichever modes still carry the heat, so more scattering can raise them.", "The carriers' speed along a direction is only its part that way, and the figures that name no direction are of the mean.", "Branches are counted from the lowest at each wavevector.", "The phonons' mesh has 847 wavevectors, and a listed mode's share of the heat is that of all its equivalent wavevectors together. The modes nearest Γ also stand for the longer waves that the mesh misses, so their shares, and those of the lowest frequencies, depend on the mesh.", "Tunnelling between branches is in the conductivity, and is left out of the shares of the heat and of the medians.", "The heat capacity and the diffusivity too are the vibrations' alone.", "Wavevectors q are in the reciprocal axes of the conventional cell.", "The values leave out spin–orbit coupling.", "The remaining notes are on the crystal's structure and ground state.", "r²SCAN+rVV10 can choose the wrong magnetic order, or give one to a crystal that really has none."], "caution": "Some of these results are doubtful; see the notes after them.", "values": {"conductivity_W_per_m_K": 0.78, "conductivity_by_axis_W_per_m_K": {"a": 0.99, "b": 0.99, "c": 0.35}, "isotopically_pure_conductivity_W_per_m_K": 0.78, "conductivity_in_100_nm_grains_W_per_m_K": 0.66, "conductivity_by_axis_within_one_100_nm_grain_W_per_m_K": {"a": 0.85, "b": 0.85, "c": 0.29}, "frequency_below_which_heat_is_carried_in_100_nm_grains_cm-1": {"50%": 39, "90%": 86}, "percent_of_heat_by_the_lowest_three_branches_in_100_nm_grains": 67, "lattice_thermal_diffusivity_mm2_per_s": 0.64, "isochoric_heat_capacity_MJ_per_m3_K": 1.22, "heat_carriers": {"median_free_path_nm": 9.5, "median_speed_km_per_s": 1.7, "median_lifetime_ps": 4.6, "percent_of_heat_capacity_that_carries_half_the_heat": 1.2}, "heat_carriers_along_the_best_direction": {"median_speed_km_per_s": 1.5, "median_lifetime_ps": 4.5, "percent_of_heat_capacity_that_carries_half_the_heat": 0.86}, "heat_carriers_along_the_worst_direction": {"median_speed_km_per_s": 1.0, "median_lifetime_ps": 9.1, "percent_of_heat_capacity_that_carries_half_the_heat": 0.22}, "frequency_below_which_heat_is_carried_cm-1": {"50%": 36, "90%": 81}, "percent_of_heat_by_frequency_cm-1": {"0 to 20": 27, "20 to 30": 16, "30 to 40": 17, "40 to 50": 14, "50 to 60": 8, "60 to 70": 4, "70 to 80": 4, "80 to 90": 3, "90 to 100": 3, "over 100": 4}, "percent_of_heat_by_branch": {"1": 18, "2": 26, "3": 28, "4": 3, "5": 4, "6": 2, "7 to 36": 19}, "modes_that_carry_the_most_heat": [{"branch": 3, "at": "q = (1/11, 0, 0)", "equivalent_wavevectors": 4, "frequency_cm-1": 15, "speed_km_per_s": 3.4, "lifetime_ps": 40, "percent_of_heat": 5.6}, {"branch": 3, "at": "q = (1/11, 1/11, 0)", "equivalent_wavevectors": 4, "frequency_cm-1": 25, "speed_km_per_s": 3.9, "lifetime_ps": 18, "percent_of_heat": 3.0}, {"branch": 3, "at": "q = (2/11, 1/11, 1/7)", "equivalent_wavevectors": 16, "frequency_cm-1": 38, "speed_km_per_s": 3.2, "lifetime_ps": 6.5, "percent_of_heat": 2.5}, {"branch": 2, "at": "q = (1/11, 0, 0)", "equivalent_wavevectors": 4, "frequency_cm-1": 12, "speed_km_per_s": 2.7, "lifetime_ps": 26, "percent_of_heat": 2.3}, {"branch": 2, "at": "q = (1/11, 0, 1/7)", "equivalent_wavevectors": 8, "frequency_cm-1": 15, "speed_km_per_s": 2.3, "lifetime_ps": 17, "percent_of_heat": 2.3}, {"branch": 1, "at": "q = (1/11, 0, 1/7)", "equivalent_wavevectors": 8, "frequency_cm-1": 12, "speed_km_per_s": 1.7, "lifetime_ps": 31, "percent_of_heat": 2.2}, {"branch": 3, "at": "q = (2/11, 1/11, 0)", "equivalent_wavevectors": 8, "frequency_cm-1": 37, "speed_km_per_s": 3.5, "lifetime_ps": 9.2, "percent_of_heat": 2.1}, {"branch": 3, "at": "q = (1/11, 0, 1/7)", "equivalent_wavevectors": 8, "frequency_cm-1": 19, "speed_km_per_s": 2.7, "lifetime_ps": 11, "percent_of_heat": 2.0}], "heat_capacity_weighted_anharmonic_linewidth_percent_of_frequency": 5.3, "cubic_forces_at_classical_thermal_displacements_percent_of_harmonic": 30, "four_phonon_percent_of_heat_carrying_phonons_scattering": 10, "tunnelling_percent_of_conductivity": 17}, "structure": {"origin_choice": 2, "cell": {"a": 6.85, "c": 8.642}, "sites": [["K", "2a", 0.25, 0.25, 0], ["Gd", "2b", 0.25, 0.25, 0.5], ["Te", "8m", 0.1056, 0.8944, 0.7147]], "relaxed_in": "r²SCAN+rVV10", "starting_structure": "a measured one from the Crystallography Open Database"}, "ground_state": {"method": "r²SCAN+rVV10", "program": "dft", "energy_above_hull_meV_per_atom": 0, "magnetic_order": "antiferromagnetic"}, "notes_on_the_results": {"notes": ["The forces are those of the antiferromagnetic state that was calculated, at 0 K. Its spins then have less symmetry than the crystal, so the fit averages the force constants over their domains, and misses the harmonic forces by 1.4%. Heat that the spins carry is left out, and so is their scattering of phonons. That scattering would lower the lattice's part, above all where the spins are disordered. In our test at 300 K, MnF₂, MnO and MnTe, and NiO and Fe₂O₃ with a U, came out at 0.7 to 1.4 times their measured conductivities, but Cr₂O₃ at 3.4 times.", "The conductivity would be 11% higher without four-phonon scattering, and unchanged in the relaxation-time approximation.", "Our own correction for the longest sound waves, which phono3py's mesh samples poorly, gives 8% of the conductivity.", "The grains' walls are taken to scatter every phonon. The conductivity in grains includes 0.13 W/(m K) of tunnelling, which was calculated again with the walls' scattering added to the modes' widths. The values by axis within one grain include tunnelling.", "Tunnelling isn't calculated again for the mean values without four-phonon scattering and with one isotope of each element, but is held at 0.13 W/(m K).", "By the fitted force constants, the lowest optical mode at Γ is 41 cm⁻¹, with 70% of its kinetic energy on Te and 28% on Gd; and the lowest mode of the waves that double the cell, at Z, is 22 cm⁻¹, moving the atoms mostly perpendicular to c, with 75% of its kinetic energy on Te and 25% on Gd. Under 40 cm⁻¹ the fit can be off by tens of cm⁻¹, and can hide a weak instability. A mode can be low because its atoms are heavy, so these shares needn't show which atom is held most loosely.", "At 600 K its phonons are strongly damped. Heat then also shifts their frequencies, which is left out, and can change the value by a third or more.", "A separate calculation of its harmonic spectrum, by frozen waves, found no imaginary mode at its own wavevectors.", "The remaining notes are on the crystal's structure and ground state.", "In r²SCAN+rVV10, a gap as narrow as this crystal's is often half the real one, or less."]}, "run_times": {"this_property": ["Drawing of randomly displaced supercells: 1 s on 4 vCPUs (AMD EPYC).", "r²SCAN+rVV10 single point, 42 runs (spin-polarised): from 1.9 min (72 atoms, 12 k-points) to 11 min (120 atoms, 12 k-points) on 16 vCPUs (AMD EPYC), summing to 3.5 h.", "r²SCAN+rVV10 single point, 2 runs (120 atoms, 16 k-points, spin-polarised): 3.7 to 7.1 min each on 32 vCPUs.", "PBEsol single point (24 atoms, 16 k-points, spin-polarised): 22 s on 4 vCPUs (AMD EPYC).", "PBEsol single point, 2 runs (24 atoms, spin-polarised): 18 s (4×4×4 k-mesh) and 18 s (72 k-points) on 16 vCPUs (AMD EPYC).", "PBEsol relaxation (24 atoms, 3×3×3 k-mesh, spin-polarised, 6 steps): 25 s on 16 vCPUs (AMD EPYC).", "PBEsol single point with band energies, 3 runs (24 atoms, 72 k-points, spin-polarised): from 40 s (bands at 12 k-points) to 90 s (bands at 66 k-points) on 16 vCPUs (AMD EPYC), summing to 3.4 min.", "PBEsol DFPT permittivity and Born charges with their ground state (24 atoms, 72 k-points, 5×5×5 k-mesh for the density and further k-points of its own for the field's response, spin-polarised): 3.4 min on 32 vCPUs (AMD EPYC).", "phono3py and FourPhonon, phonon Boltzmann transport with three-phonon scattering and randomly sampled four-phonon processes, after a fit of force constants to given forces (12 atoms, 847 three-phonon q-points): 3.9 min on 16 vCPUs (AMD EPYC).", "Together these used 66 vCPU-hours."]}}